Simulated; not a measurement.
{"formula": "AgAlO2", "space_group": "R-3m", "property": "phonon-limited carrier mobility", "of": {"carriers": "holes"}, "method": {"name": "Iterated Boltzmann equation with all phonons and electron–phonon matrix elements in PBEsol at the structure given, dipoles and quadrupoles included, on bands that our own script fitted to HSE06's, without spin–orbit coupling", "program": "ABINIT 10.8.3, and our DFT code for HSE06's bands", "known_error": "It leaves out defects, dopants, polarons and two-phonon scattering, and in our tests ten mobilities of crystals without oxygen came out 0.7 to 3.2 times those measured, and those of KTaO₃'s and anatase's electrons, which lie in bands of d states, five and eight times."}, "notes": ["The conductivity mass is the harmonic mean over three axes.", "Values without an axis are means over directions.", "The remaining notes are on the crystal's structure and ground state.", "r²SCAN puts Cu's and Ag's filled d levels too high, so such a compound's gap is typically 0.8 to 1.5 eV too narrow, and can close."], "caution": "Some of these results are doubtful; see the notes after them.", "values": {"drift_mobility_300K_cm2_per_V_s": 25, "drift_mobility_by_axis_300K_cm2_per_V_s": {"a": 26, "c": 24}, "weighted_mobility_300K_cm2_per_V_s": 670, "diffusion_coefficient_300K_cm2_per_s": 0.65, "momentum_relaxation_time_300K_fs": 18, "acoustic_branches_share_of_resistance_to_nearest_5_percent": null, "conductivity_mass_300K_in_electron_masses": 1.3, "conductivity_mass_by_axis_300K_in_electron_masses": {"a": 1.2, "c": 1.4}, "density_of_states_mass_of_all_valleys_300K_in_electron_masses": 9.0, "effective_density_of_states_300K_1e19_per_cm3": 68, "modelled_seebeck_coefficient_at_1e18_per_cm3_300K_microvolt_per_K": 700, "modelled_highest_power_factor_300K_microwatt_per_cm_K2": 53, "electronic_permittivity": 5.1, "static_permittivity": 9.7, "highest_phonon_energy_meV": 98}, "structure": {"cell": {"a": 2.88, "c": 18.39}, "sites": [["Ag", "3a", 0, 0, 0], ["Al", "3b", 0, 0, 0.5], ["O", "6c", 0, 0, 0.1148]], "relaxed_in": "r²SCAN", "starting_structure": "a calculated one from the Materials Cloud three-dimensional crystals database, as copied in the data set Massive Atomic Diversity"}, "ground_state": {"method": "r²SCAN", "program": "our DFT code", "energy_above_hull_meV_per_atom": 0, "magnetic_order": "none"}, "notes_on_the_results": {"notes": ["The mobility isn't shown to be converged with the carriers' mesh of wavevectors.", "The power factor isn't converged with the carriers' mesh of wavevectors.", "The holes lie in six valleys near k = (0.09, 0.45, 1) in the cell's reciprocal vectors. The valleys' places and number are PBEsol's.", "The acoustic phonons (the three lowest branches) cause about 10% of the resistance, as found by a run with them alone.", "The permittivities are PBEsol's, with its gap widened by 1.37 eV, as much as HSE06 widens it between PBEsol's edges. 1/ε∞ − 1/ε₀, together with the polar phonons' energy, sets how strongly those of long wavelength scatter. At shorter wavelengths the scattering keeps more of PBEsol's own screening.", "The Seebeck coefficient and the power factor are from a model with these carriers alone, in which the conductivity is a power of the energy, fitted to the Boltzmann equation's solution. The power factor is the highest within the doping that the model covers, at about 5 × 10²⁰ per cm³. The model leaves out scattering by dopants, screening by their carriers, and phonon drag. In our tests on 19 samples of seven crystals, within the doping that it covers, it gave 0.3 to 1.4 times the measured Seebeck coefficients, and typically 0.8 times. It gave 1.2 to 6 times four measured power factors. With a third as many wavevectors the power factor is 53% higher, so it isn't converged and is probably too high.", "With PBEsol's own bands (conductivity mass 1.3 mₑ) and electronic permittivity (6.0), the mobility would be about the same. With a third as many wavevectors for the carriers, the mobility is 40% higher, so the value isn't converged. That is for the mean. The coarser mesh gives 36 in the basal plane and 33 along c, so the mobility isn't converged in any direction. That coarser mesh, or one like it, gave the acoustic phonons' share and the values on PBEsol's own bands, which may be far off, so the share isn't among the values."]}, "run_times": {"this_property": ["ABINIT, PBEsol search for band valleys with its ground state (4 atoms): 3.5 min on 32 vCPUs (AMD EPYC).", "ABINIT, PBEsol DFPT electron–phonon coupling with its ground state and iterative Boltzmann mobilities (4 atoms, 6×6×6 q-mesh, k-meshes up to 20×20×20 near the band edge): 6.4 h on 60 vCPUs (AMD EPYC)."]}}